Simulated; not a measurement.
{"formula": "U2PtAl3", "space_group": "P6_3/mmc", "property": "optical response and colour of a metal", "method": {"name": "r²SCAN", "program": "dft", "known_error": "In our tests on 21 metals, its reflectance near 633 nm missed the measured one by 4 percentage points in the median, but by 19 to 28 in copper, TiN and AuAl₂, and in an earlier test by 38 in VN."}, "notes": ["The spectrum is that of independent particles, without local fields or spin–orbit coupling. The free electrons' damping isn't calculated, but taken as 0.1 eV. The transitions between bands are smeared by 0.1 eV, and their lifetimes, which would smooth peaks and dips, are left out.", "A reflectance is a flat surface's at normal incidence, and the colour is that of its mirror reflection in daylight. They and ε are means over polarisations. The film is free-standing and has that mean ε, and the sunlight is AM1.5G. The sphere is far smaller than the wavelength, and a value for a range is a mean over photon energy.", "These are the figures of the magnetic order that is given, and can change much with that order. The plasma energy and colour can be far off if the moments are false. Correlation, which makes the electrons of a narrow f band heavier, is left out, so the real plasma energies are probably lower. r²SCAN misplaces the f levels of uranium, so the transitions from or to them are unreliable.", "The lowest plasmon is taken as the first energy at which ε₁ rises through zero with an ε₂ under 2, or under 5 if that zero is sharp. The strongest peak of energy loss can lie far higher. Over 8 eV ε₁ often grazes zero, so the plasmon can be many eV wide, and another zero could have counted. Its energy hasn't been tested against measurement.", "The remaining notes are on the crystal's structure and ground state.", "A partly filled 5f shell has several states in r²SCAN, and a calculation can end in one that is up to 0.1 eV per atom above the lowest, with another gap and another ranking of the magnetic orders. In our tests, r²SCAN's volumes for metals with moments on uranium ran from 4% too small to 7% too large.", "DFT can miss strong correlation in the 5f bands of uranium, so the real states at the Fermi level may be quite different.", "r²SCAN can give a metal moments that are too large, or that the real one lacks, and can choose the wrong order."], "caution": "The crystal's structure or ground state is in some doubt; see the notes after the results.", "structure": {"cell": {"a": 5.611, "c": 8.204}, "sites": [["U", "4f", "1/3", "2/3", 0.0929], ["Pt", "2a", 0, 0, 0], ["Al", "6h", 0.8331, 0.6662, 0.25]], "relaxed_in": "r²SCAN", "starting_structure": "a calculated one from the Open Quantum Materials Database"}, "values": {"unscreened_plasma_energy_of_free_electrons_eV": 2.29, "least_unscreened_plasma_energy_over_polarisations_eV": 2.1, "polarisation_of_plasmon_and_onset": "along c", "lowest_plasmon_eV": 15.88, "interband_onset_eV": null, "reflectance_percent": {"450 nm": 53, "550 nm": 55, "633 nm": 59, "650 nm": 59}, "permittivity_at_633_nm": {"ε1": -1.4, "ε2": 26}, "interband_ε2": {"0.5 eV": 66, "0.75 eV": 54, "1 eV": 42, "1.25 eV": 43, "1.5 eV": 30, "2 eV": 25, "3 eV": 15, "5 eV": 9.8}, "plasmonic_quality_−ε1/ε2_at_633_nm": 0.06, "colour_CIELAB": {"L*": 80, "a*": 2, "b*": 3, "C*": 3}, "sunlight_absorbed_by_an_opaque_piece_percent": 41, "daylight_through_a_10_nm_film_percent": 20, "width_of_hyperbolic_range_eV": 0.0, "absorption_of_a_small_sphere_in_water_um2_per_um3": {"400 to 700 nm": 14, "700 to 1350 nm": 4.0}, "mean_interband_ε2_from_800_to_2500_nm": 46}, "ground_state": {"method": "r²SCAN", "program": "dft", "energy_above_hull_meV_per_atom": 0, "magnetic_order": "ferromagnetic"}, "notes_on_the_results": {"notes": ["The free electrons' plasma energy is 2.29 eV (2.1 across c and 2.6 along c). The plasmon is given for light polarised along c, where the crystal conducts best. That polarisation's ε₁ first rises through zero at 0.37 eV, but with an ε₂ of 79 that is too damped to count as a plasmon. The lowest zero that is sharp, or has little loss, is the plasmon at 15.88 eV.", "Up to 8 eV, the mean ε₂ of the transitions between bands has a local peak of 9.3 at 6.2 eV. For light polarised along c, the ε₂ of the transitions between bands is already over 1 at 0.3 eV, the lowest energy that is looked at, so no onset is given. A clear window, in which it stays under 1 just above the plasmon, is looked for only where the plasmon lies under 5 eV.", "At 633 nm, by axis, ε is −4.2 + 25i across c and 4.1 + 28i along c. Depending on the polarisation, it reflects 61% across c and 57% along c, a contrast of 4 points.", "The absorption of a small sphere of it in water has no strong, clear peak between 0.5 and 5 eV, but rises to 51 μm² per μm³ by 5 eV. The sphere's plasmon needs ε₁ near −3.5 and a small ε₂.", "From 4.02 eV to 4.72 eV, ε₁ is negative for one polarisation and positive for another, and that is the widest of several such stretches. But to count as hyperbolic it has to be larger in size than ε₂ in both, and no such range is 0.05 eV wide. Within that stretch it comes nearest at 4.24 eV, where ε is 2.2 + 11i across c and −3.0 + 14i along c.", "The remaining notes are on the crystal's structure and ground state.", "The ground state's moments on uranium are the spins alone, without the orbital moments that spin–orbit coupling brings. The real moments on uranium, and their order, may be quite different, and in many such metals they vanish.", "Spin–orbit coupling takes the ground state's density of states at the Fermi level from 0.90 to 1.13 per eV per atom. So large a change may come from a sharp peak, and is then unreliable."]}, "run_times": {"this_property": ["r²SCAN single point with independent-particle optics (12 atoms, 600 k-points, 124 empty bands, k·p interpolation between the k-points, spin-polarised): 30 min on 16 vCPUs (Intel Xeon)."]}}